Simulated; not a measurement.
{"property": "adsorption energy", "adsorbate": "EtNH2", "adsorbate_name": "ethylamine", "adsorbate_formula": "C2H7N", "surface": "bare TiN(100)", "series": ["Adsorption of ammonia and the primary amines, RNH2, on bare TiN(100), changing the group R", "Adsorption of ethyl compounds, EtX, on bare TiN(100), changing the head group X", "Adsorption of EtNH2 on the metals, nitrides and oxides that meet in selective deposition, changing the surface"], "definition": "The energy of the slab with one adsorbate, less those of the relaxed clean slab and the free adsorbate, so that a negative one means binding. It has no zero-point, thermal or spin–orbit term.", "method": "Plane-wave PAW DFT, with a dipole correction and Gaussian smearing of 0.2 eV, extrapolated to none. r²SCAN+rVV10 relaxed the slabs at a cutoff of 570 eV with a shifted 2×2 mesh, and their energies are single points with a Γ-centred 3×3 mesh. rev-vdW-DF2 and vdW-DF2 each relaxed the lowest structure and its references again, with no search of its own (so a looser form may be lower in it) and with the slab scaled to its own lattice, at 510 eV (570 for vdW-DF2). The free adsorbate is in a box, at Γ with 0.01 eV of smearing, relaxed from a conformer that the learned potential OrbMol chose. The DFT code's cutoffs are the middle of a smooth edge, and its single points have its search for lower electronic states. The slab's runs have no spin.", "slab": "The slab was cut from the bulk crystal, with 4 atomic layers. The lowest 2 are held at the bulk's places. Its cell has 52 Ti and 52 N, and one adsorbate on one side, which is 0.86 per nm².", "search": "The learned potential PET-MAD with D3 and another learned potential proposed poses from 240 starts and 48 further moves. DFT took a few steps in 10 trials, and went on to relax 4. The search was for the whole molecule, and didn't look for its reactions, whose products may lie much lower. Starts were put in contact, so a barrier may lie between the gas and a structure here.", "known_errors": "Against 5 measured energies of small molecules on RuO₂, IrO₂ and TiN, r²SCAN+rVV10 failed our check. It missed them by 0.47 eV on average (41% of their mean), mostly binding too strongly. The other methods' errors in the energies were 31% in rev-vdW-DF2, 17% in vdW-DF2 and 36% in RPBE. Against the RPA on its own structures, on Cu, Ru, Mo and TiN, r²SCAN+rVV10 bound molecules more strongly by 0.42 eV on average (44%, in 38 cases), and atoms and radicals by 0.45 eV (12%, in 17). rev-vdW-DF2 did so by 21% and 13%. In 70 random cases, two searches that were at least as thorough as this one differed by over 0.05 eV in five (by up to 1.2 eV, or about 50%), and in a sixth only one of them found a minimum with the molecule whole. So a lower structure is missed in a few per cent or more. In 25 cases, 1.3 to 2 times the area moved the energy by 0.02 eV on average (1%), and 0.19 at most. On ten metallic faces two more held layers moved CO's and O's energies by 0.06 eV on average (2%), and by 0.13 at most. ", "adsorption_energy_eV": {"r²SCAN+rVV10": -1.15, "rev-vdW-DF2": -1.04, "vdW-DF2": -0.96}, "agreement": "The 3 functionals agree on the sign. They span 0.19 eV, or 17% of r²SCAN+rVV10's value.", "log10_of_the_desorption_rate_per_s": {"about": "Only an estimate, which takes the binding energy for the barrier. Its prefactor of 1e16 per second is assumed, and could be off by two or three powers of ten. Each 0.1 eV of error in the energy is about another, and r²SCAN+rVV10 mostly binds too strongly, so the true rate is probably higher, and may lie outside the range. A reaction may come first.", "150 °C": {"r²SCAN+rVV10": 2, "range_over_the_functionals": [2, 5]}, "300 °C": {"r²SCAN+rVV10": 6, "range_over_the_functionals": [6, 8]}}, "in_r²SCAN+rVV10": {"geometry": {"about": "A bond here is a distance within 0.4 Å of the sum of two covalent radii, or 0.3 Å with H.", "binding": "Its N is bonded to 1 Ti of the surface.", "bonds_to_the_surface": {"adsorbate N (which had bonds to 1 C and 2 H) to surface Ti (which had 5 N among its neighbours)": {"ang": [2.28], "bond_index_ICOBI": [0.31]}}, "height_of_its_lowest_N_over_the_outermost_N_and_Ti_ang": 2.29, "angles_free_and_adsorbed_deg": {"at its bonded N": [[106.4, 109.8, 110.5], [106.2, 110.3, 110.3]]}, "largest_move_in_the_slab_but_for_H_ang": {"Ti": 0.09}, "shortest_distance_to_its_periodic_images_ang": 7.85}, "parts_of_the_energy_eV": {"straining_the_slab": 0.07, "straining_the_adsorbate": 0.01, "joining_the_two_in_those_shapes": -1.23}, "rVV10's_term_within_the_whole_eV": -0.27, "bader_charges_e": {"net_on_the_adsorbate's_atoms": 0.02, "at_its_closest_bonds_before_and_after": {"adsorbate N (which had bonds to 1 C and 2 H)": [-1.04, -1.1], "surface Ti (which had 5 N among its neighbours)": [1.84, 1.9]}}, "dipole_of_the_free_adsorbate_debye": 1.26, "work_function_clean_and_covered_eV": [2.78, 2.19], "d_band_centre_of_the_clean_site_from_the_fermi_level_eV": {"Ti": 0.83}, "structure": {"about": "In Å, from the slab's nearest atom, with z along the outward normal.", "cell_ang": [[10.77, 0.0, 0.0], [0.0, 10.77, 0.0], [0.0, 0.0, 27.0]], "adsorbate": ["C -0.53 -0.82 4.56", "C -0.65 -1.00 3.06", "N 0.03 0.05 2.28", "H -0.97 0.12 4.88", "H -1.06 -1.63 5.08", "H 0.51 -0.84 4.88", "H -0.22 -1.95 2.74", "H -1.70 -0.99 2.74", "H 1.02 0.08 2.52", "H -0.34 0.97 2.52"], "nearest_atoms_of_the_slab": ["Ti 0.00 0.00 0.00", "N 2.09 0.43 0.06", "N -0.41 2.09 0.06", "N 0.42 -2.08 0.06", "N -2.08 -0.41 0.06", "Ti -1.66 -2.48 -0.09", "Ti -2.49 1.67 -0.10", "Ti 2.50 -1.65 -0.10", "Ti 1.67 2.50 -0.09", "Ti 0.83 -4.14 -0.09", "Ti -4.14 -0.82 -0.09", "N -3.72 -2.89 0.06", "N -1.24 -4.55 0.07"]}}, "as_the_other_functionals_relaxed_it": {"rev-vdW-DF2": {"lattice_longer_by_percent": 0.1, "bond_from_its_N_to_Ti_ang": 2.29}, "vdW-DF2": {"lattice_longer_by_percent": 2.5, "bond_from_its_N_to_Ti_ang": 2.35}}, "orbital_levels_from_the_vacuum_eV": {"about": "An empty level within 1.2 eV of the vacuum is left out.", "r²SCAN+rVV10": {"free_adsorbate": {"highest_filled": -5.68}}}, "runs_below": "They are those on the slab with its adsorbate, and any that ran out of memory. The references' had like inputs, and are left out with their warnings. The first steps were stopped after six on purpose, which the DFT code can call a failure.", "run_times": ["relaxations with a learned potential, and not DFT (114 atoms): 26 s on one shared H100.", "search for poses with the learned potential PET-MAD-S 1.6.0 and D3 (114 atoms): 856 s on 16 vCPUs (Intel Xeon).", "r²SCAN+rVV10 first steps from several poses in the DFT code, 3 runs (114 atoms): 496 to 1,300 s each on 8 vCPUs (AMD EPYC).", "r²SCAN+rVV10 relaxation, 2 runs (114 atoms): 214 to 525 s each on 8 vCPUs (AMD EPYC).", "r²SCAN+rVV10 single point, 2 runs (114 atoms): 298 to 332 s each on 16 vCPUs (AMD EPYC).", "run in the DFT code that needed more memory: 362 s on 8 vCPUs (AMD EPYC).", "rev-vdW-DF2 relaxation (114 atoms): 379 s on 8 vCPUs (AMD EPYC).", "rev-vdW-DF2 single point (114 atoms): 57 s on 16 vCPUs (AMD EPYC).", "vdW-DF2 relaxation (114 atoms): 669 s on 8 vCPUs (AMD EPYC).", "vdW-DF2 single point (114 atoms): 72 s on 16 vCPUs (AMD EPYC)."]}